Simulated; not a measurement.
{"material": "Bi(0001) on In₂O₃(110) (bixbyite structure)", "family": "metal films on oxides and halides", "design": {"metal": "Bi(0001)", "substrate": "In2O3(110)"}, "interface": "Bi(0001) on In₂O₃(110) (bixbyite structure)", "metal_structure": "α-arsenic", "model": "A clean film on a clean face, at 0 K. It is strained to a common cell with at least six of its atoms to a layer, and never to a smaller one or a multiple of that, even where the two lattices match, so it usually meets the face at many different sites. The work of adhesion is the work to part them, or twice the metal's surface energy if that is less. The contact angle follows from it by the Young–Dupré equation.", "method": "r²SCAN+rVV10 with PAW at 450 eV, in the DFT code. The learned potential PET-MAD searched for the face's reconstruction and the film's placing, and DFT relaxed the lowest that it found, with the ceramic's lower half held and the film's outer layers rigid. There is no dipole correction. Each material's crystal and surface energy, and an insulator's band edges, were calculated once beforehand, and aren't among this design's timed runs.", "check_against_measurements": {"summary": "The work of adhesion was compared with published wetting, mostly read at second hand (Harding 1970, Ogino 1973, Li 1992, Gladkikh 2015, and others). Nearly all is of liquid drops, whose works were divided by 0.78, the median ratio of the liquids' measured tensions to the calculated surface energies. On 46 pairs, changes were 0.73 J/m² off, against 0.84 for predicting none, but changes of substrate alone were no better than predicting none, and Fe, Co and Ni on silica came out about 1 J/m² too low. So the least change is supported only for a change of metal. A single contact angle, fitted to all pairs, does better, at 0.60. Pairs that reacted in the laboratory were left out, though some are allowed here, such as Ti on MgO. The angle was not scored, and the height and the barrier are unchecked. Three pairs that were found later, on Y₂O₃ and BaTiO₃, were missed by 0.4 to 0.6 J/m², and leave those figures nearly as they are. Only 16 of the listed crystals were compared, so the rest are unchecked, as are films of Sb, Bi and compounds.", "properties": {"work of adhesion": {"bar": "missed, with an error in a change of 0.73 J/m² where at most 0.45 was allowed, and 73% of signs right where 80% were needed", "least_change_taken_as_resolved": "0.8 J/m²"}}, "failed": {"a work of adhesion's change between two substrates": "an error in a change of 0.68 J/m², against a bar of 0.45 and 0.60 for predicting no change"}}, "warnings": ["A barrier below about 1 eV may be no barrier at all, since r²SCAN's Fermi level stops near its own conduction edge, which lies up to 0.8 eV below HSE06's.", "There is no spin–orbit coupling, which weakens the bonds of metallic bismuth, and lowers the conduction edge of a compound of lead or bismuth.", "To fit the cell, the film is strained by over 7% in one direction, far more than a thick film would hold. The work to part is that strained film's, while the metal's surface energy, which sets the contact angle and caps the work of adhesion, is the unstrained one."], "work_of_adhesion_J_per_m2": 0.62, "work_to_part_J_per_m2": 0.63, "work_to_part_before_sides_relax_J_per_m2": 0.85, "work_to_part_by_PET_MAD_J_per_m2": 0.38, "contact_angle_degrees": 0, "metal_surface_energy_J_per_m2": 0.31, "ceramic_surface_energy_mean_of_both_faces_J_per_m2": 1.53, "first_layer_above_highest_ceramic_atom_angstrom": 2.33, "first_layer_to_nearest_ceramic_atom": {"Bi–O": {"least_angstrom": 2.26, "mean_angstrom": 3.0}, "Bi–In": {"least_angstrom": 2.97, "mean_angstrom": 3.23}}, "in_the_top_angstrom_of_a_cell_of_the_bare_face": "6 O and 4 In", "area_angstrom2": 145.1, "film_principal_strains": [0.0777, -0.0492], "angle_as_laid_between_film_shortest_in_plane_bond_and_face_shortest_repeat_degrees": 0.0, "k_mesh": [3, 2, 1], "electron_barrier_with_HSE06_edges_eV": 0.24, "ceramic_HSE06_gap_on_its_mesh_eV": 2.65, "barrier_range_over_the_middle_atoms_eV": 0.27, "barrier_definition": "The bulk's HSE06 conduction edge, lined up on the electrostatic potential at the slab's middle atoms, less the slab's r²SCAN+rVV10 Fermi level. The range is the span of those atoms' line-ups. That span is between single sites of a thin, relaxed slab, and isn't the mean's error. In 173 test designs the innermost atoms alone moved the mean by at most about 0.25 eV.", "bulk_HSE06_and_r2SCAN_edges_seconds_on_16_CPUs": 905, "crystals": ["Bi is indexed in R-3m, with a = 4.521 Å, c = 12.034 Å, as DFT relaxed it. It started from the Crystallography Open Database's entry 9009658, which PET-MAD relaxed first."], "structure_relaxed_by_PET_MAD": {"cell_angstrom": [[8.772, 0.0, 0.0], [2.924, 16.54, 0.0], [0.0, 0.0, 36.228]], "elements": ["O", "O", "O", "O", "In", "In", "O", "O", "In", "In", "In", "In", "O", "O", "In", "In", "O", "O", "O", "O", "In", "In", "O", "O", "O", "O", "O", "O", "In", "In", "In", "In", "O", "O", "O", "O", "O", "O", "In", "In", "O", "O", "O", "O", "In", "In", "O", "O", "In", "In", "In", "In", "O", "O", "In", "In", "O", "O", "O", "O", "In", "In", "O", "O", "O", "O", "O", "O", "In", "In", "In", "In", "O", "O", "O", "O", "O", "O", "In", "In", "O", "O", "O", "O", "In", "In", "O", "O", "In", "In", "In", "In", "O", "O", "In", "In", "O", "O", "O", "O", "In", "In", "O", "O", "O", "O", "O", "O", "In", "In", "In", "In", "O", "O", "O", "O", "O", "O", "In", "In", "O", "O", "O", "O", "In", "In", "O", "O", "In", "In", "In", "In", "O", "O", "In", "In", "O", "O", "O", "O", "In", "In", "O", "O", "O", "O", "O", "O", "In", "In", "In", "In", "O", "O", "O", "O", "O", "O", "In", "In", "Bi", "Bi", "Bi", "Bi", "Bi", "Bi", "Bi", "Bi", "Bi", "Bi", "Bi", "Bi", "Bi", "Bi", "Bi", "Bi", "Bi", "Bi", "Bi", "Bi", "Bi", "Bi", "Bi", "Bi", "Bi", "Bi", "Bi", "Bi", "Bi", "Bi", "Bi", "Bi", "Bi", "Bi", "Bi", "Bi", "Bi", "Bi", "Bi", "Bi", "Bi", "Bi", "Bi", "Bi", "Bi", "Bi", "Bi", "Bi"], "positions_angstrom": [[6.474, 0.1, 5.5], [3.55, 8.37, 5.5], [3.742, 2.054, 5.558], [9.59, 10.324, 5.558], [1.669, 1.827, 5.794], [7.517, 10.097, 5.794], [6.102, 5.756, 5.714], [3.178, 14.026, 5.714], [7.3, 16.518, 5.914], [10.224, 8.248, 5.914], [7.316, 4.133, 5.922], [4.392, 12.403, 5.922], [8.435, 2.392, 5.707], [5.511, 10.662, 5.707], [4.131, 6.4, 6.093], [9.979, 14.67, 6.093], [2.006, 6.178, 6.046], [7.853, 14.448, 6.046], [8.055, 8.102, 6.023], [5.131, 16.372, 6.023], [7.132, 1.166, 7.237], [4.208, 9.436, 7.237], [8.353, 5.175, 7.426], [5.429, 13.445, 7.426], [1.941, 2.932, 7.524], [7.789, 11.202, 7.524], [6.291, 3.176, 7.482], [3.367, 11.446, 7.482], [4.176, 2.817, 7.577], [10.024, 11.087, 7.577], [7.106, 6.943, 7.495], [4.182, 15.213, 7.495], [3.883, 4.915, 7.729], [9.731, 13.185, 7.729], [5.008, 0.78, 7.808], [2.084, 9.05, 7.808], [5.048, 7.526, 7.733], [10.895, 15.795, 7.733], [1.675, 5.075, 7.827], [7.523, 13.345, 7.827], [4.986, 16.536, 9.02], [7.91, 8.266, 9.02], [8.08, 1.842, 9.082], [5.156, 10.112, 9.082], [7.514, 3.982, 9.168], [4.59, 12.252, 9.168], [2.256, 6.555, 9.336], [8.103, 14.825, 9.336], [1.457, 2.078, 9.428], [7.304, 10.348, 9.428], [4.402, 6.202, 9.388], [10.25, 14.472, 9.388], [6.542, 5.849, 9.417], [3.618, 14.119, 9.417], [4.179, 0.147, 9.639], [10.027, 8.417, 9.639], [3.604, 2.296, 9.661], [9.452, 10.566, 9.661], [0.834, 4.162, 9.713], [6.682, 12.432, 9.713], [7.118, 7.364, 10.9], [4.194, 15.634, 10.9], [3.786, 4.893, 11.02], [9.634, 13.163, 11.02], [6.711, 3.374, 11.035], [3.787, 11.644, 11.035], [4.91, 7.481, 11.066], [10.757, 15.751, 11.066], [7.508, 1.314, 11.177], [4.584, 9.584, 11.177], [1.66, 5.449, 11.177], [7.508, 13.719, 11.177], [5.421, 0.905, 11.279], [2.497, 9.175, 11.279], [0.954, 1.244, 11.336], [6.802, 9.514, 11.336], [9.199, 7.261, 11.34], [6.275, 15.531, 11.34], [4.584, 2.961, 11.419], [10.432, 11.231, 11.419], [9.469, 4.244, 12.67], [6.54, 12.51, 12.666], [6.802, 6.235, 12.706], [3.882, 14.504, 12.712], [4.581, 6.064, 12.718], [10.433, 14.342, 12.717], [3.368, 1.9, 12.94], [9.2, 10.177, 12.936], [7.315, 4.13, 12.982], [4.386, 12.401, 12.98], [4.402, -0.004, 12.973], [1.472, 8.264, 12.969], [2.495, 6.358, 13.044], [8.346, 14.624, 13.04], [1.278, 2.198, 13.228], [7.111, 10.464, 13.226], [7.834, 2.03, 13.246], [4.903, 10.296, 13.254], [5.164, 4.02, 13.31], [2.236, 12.294, 13.311], [1.265, 5.295, 14.523], [7.107, 13.572, 14.504], [5.45, 1.0, 14.65], [2.501, 9.29, 14.648], [4.881, 7.046, 14.61], [10.742, 15.331, 14.608], [9.207, 7.366, 14.676], [6.295, 15.626, 14.695], [7.116, 6.95, 14.723], [4.2, 15.231, 14.73], [4.197, 2.822, 14.767], [10.018, 11.101, 14.752], [0.976, 0.798, 14.922], [6.806, 9.063, 14.931], [7.907, 4.885, 14.956], [4.98, 13.139, 14.955], [2.087, 3.375, 14.958], [7.902, 11.644, 14.97], [7.54, 0.916, 15.011], [4.59, 9.158, 15.007], [5.019, 4.17, 16.247], [10.803, 12.466, 16.243], [2.286, 6.007, 16.275], [8.159, 14.257, 16.244], [1.658, 8.132, 16.333], [7.543, 16.411, 16.351], [8.123, 2.423, 16.522], [5.185, 10.657, 16.564], [4.403, 6.22, 16.573], [10.262, 14.526, 16.559], [1.5, 2.082, 16.644], [7.31, 10.331, 16.621], [3.63, 1.708, 16.636], [9.437, 9.986, 16.623], [7.117, 4.277, 16.872], [4.17, 12.536, 16.854], [6.517, 6.496, 16.781], [3.604, 14.702, 16.798], [3.772, 8.262, 16.957], [6.724, -0.004, 16.999], [4.185, 3.281, 18.056], [10.009, 11.546, 18.021], [0.845, 0.729, 18.27], [6.644, 9.034, 18.467], [9.705, 7.545, 18.254], [6.842, 15.734, 18.261], [2.105, 3.426, 18.195], [7.923, 11.605, 18.264], [1.674, 5.459, 18.266], [7.469, 13.672, 18.176], [7.57, 1.374, 18.315], [4.532, 9.601, 18.33], [8.323, 5.139, 18.389], [5.414, 13.356, 18.375], [3.978, 5.472, 18.635], [9.646, 13.712, 18.656], [6.177, 2.951, 18.534], [3.216, 11.276, 18.464], [7.669, 7.155, 18.374], [4.774, 15.472, 18.356], [12.208, 9.82, 21.146], [7.667, 10.04, 20.549], [5.072, 14.278, 21.142], [9.796, 14.323, 20.81], [6.678, 18.403, 21.012], [11.108, 18.455, 21.195], [8.337, 22.435, 20.484], [12.971, 22.414, 21.259], [5.788, 8.451, 22.429], [9.789, 8.636, 22.507], [7.559, 12.795, 22.218], [11.802, 12.584, 22.524], [8.862, 17.086, 22.606], [13.373, 16.984, 22.671], [10.574, 21.183, 22.506], [6.586, 21.074, 22.584], [3.28, 6.915, 25.104], [7.665, 6.915, 25.104], [5.107, 11.05, 25.104], [9.493, 11.05, 25.104], [6.934, 15.185, 25.104], [11.32, 15.185, 25.104], [8.762, 19.32, 25.104], [13.148, 19.32, 25.104], [11.808, 9.672, 26.717], [7.422, 9.672, 26.717], [4.863, 13.807, 26.717], [9.249, 13.807, 26.717], [6.691, 17.942, 26.717], [11.077, 17.942, 26.717], [8.518, 22.077, 26.717], [12.904, 22.077, 26.717], [5.351, 8.294, 29.116], [9.736, 8.294, 29.116], [7.178, 12.429, 29.116], [11.564, 12.429, 29.116], [9.006, 16.564, 29.116], [13.391, 16.564, 29.116], [10.833, 20.698, 29.116], [6.447, 20.698, 29.116], [3.28, 6.915, 30.728], [7.665, 6.915, 30.728], [5.107, 11.05, 30.728], [9.493, 11.05, 30.728], [6.934, 15.185, 30.728], [11.32, 15.185, 30.728], [8.762, 19.32, 30.728], [13.148, 19.32, 30.728]]}, "structure_relaxed_by_DFT": {"cell_angstrom": [[8.772, 0.0, 0.0], [2.924, 16.54, 0.0], [0.0, 0.0, 36.228]], "elements": ["O", "O", "O", "O", "In", "In", "O", "O", "In", "In", "In", "In", "O", "O", "In", "In", "O", "O", "O", "O", "In", "In", "O", "O", "O", "O", "O", "O", "In", "In", "In", "In", "O", "O", "O", "O", "O", "O", "In", "In", "O", "O", "O", "O", "In", "In", "O", "O", "In", "In", "In", "In", "O", "O", "In", "In", "O", "O", "O", "O", "In", "In", "O", "O", "O", "O", "O", "O", "In", "In", "In", "In", "O", "O", "O", "O", "O", "O", "In", "In", "O", "O", "O", "O", "In", "In", "O", "O", "In", "In", "In", "In", "O", "O", "In", "In", "O", "O", "O", "O", "In", "In", "O", "O", "O", "O", "O", "O", "In", "In", "In", "In", "O", "O", "O", "O", "O", "O", "In", "In", "O", "O", "O", "O", "In", "In", "O", "O", "In", "In", "In", "In", "O", "O", "In", "In", "O", "O", "O", "O", "In", "In", "O", "O", "O", "O", "O", "O", "In", "In", "In", "In", "O", "O", "O", "O", "O", "O", "In", "In", "Bi", "Bi", "Bi", "Bi", "Bi", "Bi", "Bi", "Bi", "Bi", "Bi", "Bi", "Bi", "Bi", "Bi", "Bi", "Bi", "Bi", "Bi", "Bi", "Bi", "Bi", "Bi", "Bi", "Bi", "Bi", "Bi", "Bi", "Bi", "Bi", "Bi", "Bi", "Bi", "Bi", "Bi", "Bi", "Bi", "Bi", "Bi", "Bi", "Bi", "Bi", "Bi", "Bi", "Bi", "Bi", "Bi", "Bi", "Bi"], "positions_angstrom": [[6.474, 0.1, 5.5], [3.55, 8.37, 5.5], [3.742, 2.054, 5.558], [9.59, 10.324, 5.558], [1.669, 1.827, 5.794], [7.517, 10.097, 5.794], [6.102, 5.756, 5.714], [3.178, 14.026, 5.714], [7.3, 16.518, 5.914], [10.224, 8.248, 5.914], [7.316, 4.133, 5.922], [4.392, 12.403, 5.922], [8.435, 2.392, 5.707], [5.511, 10.662, 5.707], [4.131, 6.4, 6.093], [9.979, 14.67, 6.093], [2.006, 6.178, 6.046], [7.853, 14.448, 6.046], [8.055, 8.102, 6.023], [5.131, 16.372, 6.023], [7.132, 1.166, 7.237], [4.208, 9.436, 7.237], [8.353, 5.175, 7.426], [5.429, 13.445, 7.426], [1.941, 2.932, 7.524], [7.789, 11.202, 7.524], [6.291, 3.176, 7.482], [3.367, 11.446, 7.482], [4.176, 2.817, 7.577], [10.024, 11.087, 7.577], [7.106, 6.943, 7.495], [4.182, 15.213, 7.495], [3.883, 4.915, 7.729], [9.731, 13.185, 7.729], [5.008, 0.78, 7.808], [2.084, 9.05, 7.808], [5.048, 7.526, 7.733], [10.895, 15.795, 7.733], [1.675, 5.075, 7.827], [7.523, 13.345, 7.827], [4.986, 16.536, 9.02], [7.91, 8.266, 9.02], [8.08, 1.842, 9.082], [5.156, 10.112, 9.082], [7.514, 3.982, 9.168], [4.59, 12.252, 9.168], [2.256, 6.555, 9.336], [8.103, 14.825, 9.336], [1.457, 2.078, 9.428], [7.304, 10.348, 9.428], [4.402, 6.202, 9.388], [10.25, 14.472, 9.388], [6.542, 5.849, 9.417], [3.618, 14.119, 9.417], [4.179, 0.147, 9.639], [10.027, 8.417, 9.639], [3.604, 2.296, 9.661], [9.452, 10.566, 9.661], [0.834, 4.162, 9.713], [6.682, 12.432, 9.713], [7.118, 7.364, 10.9], [4.194, 15.634, 10.9], [3.786, 4.893, 11.02], [9.634, 13.163, 11.02], [6.711, 3.374, 11.035], [3.787, 11.644, 11.035], [4.91, 7.481, 11.066], [10.757, 15.751, 11.066], [7.508, 1.314, 11.177], [4.584, 9.584, 11.177], [1.66, 5.449, 11.177], [7.508, 13.719, 11.177], [5.421, 0.905, 11.279], [2.497, 9.175, 11.279], [0.954, 1.244, 11.336], [6.802, 9.514, 11.336], [9.199, 7.261, 11.34], [6.275, 15.531, 11.34], [4.584, 2.961, 11.419], [10.432, 11.231, 11.419], [9.464, 4.238, 12.648], [6.535, 12.511, 12.645], [6.799, 6.224, 12.683], [3.878, 14.502, 12.694], [4.58, 6.058, 12.724], [10.432, 14.34, 12.726], [3.36, 1.899, 12.918], [9.19, 10.18, 12.912], [7.312, 4.122, 12.992], [4.382, 12.399, 12.985], [4.398, -0.003, 12.984], [1.469, 8.266, 12.974], [2.493, 6.354, 13.019], [8.343, 14.622, 13.02], [1.274, 2.194, 13.24], [7.105, 10.466, 13.235], [7.829, 2.022, 13.235], [4.898, 10.293, 13.238], [5.158, 4.01, 13.295], [2.228, 12.288, 13.295], [1.257, 5.289, 14.511], [7.097, 13.571, 14.499], [5.444, 0.995, 14.629], [2.5, 9.291, 14.614], [4.881, 7.042, 14.586], [10.736, 15.327, 14.594], [9.196, 7.359, 14.646], [6.282, 15.622, 14.678], [7.111, 6.945, 14.715], [4.19, 15.226, 14.738], [4.19, 2.815, 14.767], [10.006, 11.096, 14.745], [0.968, 0.79, 14.903], [6.802, 9.056, 14.905], [7.904, 4.876, 14.938], [4.971, 13.136, 14.933], [2.075, 3.367, 14.936], [7.885, 11.642, 14.95], [7.532, 0.912, 15.019], [4.588, 9.157, 15.005], [5.012, 4.164, 16.218], [10.788, 12.454, 16.213], [2.278, 6.008, 16.226], [8.149, 14.263, 16.217], [1.661, 8.131, 16.309], [7.533, 16.41, 16.353], [8.114, 2.419, 16.506], [5.173, 10.649, 16.539], [4.4, 6.22, 16.566], [10.251, 14.521, 16.557], [1.496, 2.061, 16.646], [7.298, 10.315, 16.622], [3.631, 1.711, 16.612], [9.427, 9.978, 16.584], [7.108, 4.27, 16.87], [4.153, 12.522, 16.837], [6.522, 6.482, 16.755], [3.591, 14.689, 16.786], [3.772, 8.27, 16.917], [6.717, 0.005, 16.972], [4.172, 3.309, 18.045], [9.999, 11.534, 18.0], [0.833, 0.695, 18.221], [6.636, 9.002, 18.387], [9.711, 7.538, 18.208], [6.824, 15.72, 18.245], [2.088, 3.414, 18.169], [7.92, 11.594, 18.244], [1.697, 5.465, 18.238], [7.464, 13.662, 18.156], [7.564, 1.376, 18.311], [4.52, 9.599, 18.322], [8.342, 5.14, 18.355], [5.423, 13.325, 18.31], [3.924, 5.49, 18.567], [9.64, 13.708, 18.6], [6.167, 2.97, 18.504], [3.2, 11.273, 18.439], [7.679, 7.148, 18.352], [4.75, 15.425, 18.388], [12.186, 9.762, 21.131], [7.667, 10.014, 20.597], [5.021, 14.231, 21.155], [9.826, 14.341, 20.763], [6.694, 18.286, 20.88], [11.137, 18.407, 21.164], [8.463, 22.369, 20.515], [12.994, 22.355, 21.234], [5.757, 8.36, 22.443], [9.768, 8.56, 22.521], [7.576, 12.824, 22.219], [11.729, 12.516, 22.519], [8.87, 17.019, 22.543], [13.397, 16.931, 22.642], [10.604, 21.133, 22.527], [6.602, 20.946, 22.516], [3.304, 6.962, 24.938], [7.69, 6.962, 24.938], [5.132, 11.097, 24.938], [9.518, 11.097, 24.938], [6.959, 15.232, 24.938], [11.345, 15.232, 24.938], [8.787, 19.367, 24.938], [13.173, 19.367, 24.938], [11.832, 9.719, 26.551], [7.447, 9.719, 26.551], [4.888, 13.854, 26.551], [9.274, 13.854, 26.551], [6.716, 17.989, 26.551], [11.102, 17.989, 26.551], [8.543, 22.124, 26.551], [12.929, 22.124, 26.551], [5.376, 8.341, 28.949], [9.761, 8.341, 28.949], [7.203, 12.476, 28.949], [11.589, 12.476, 28.949], [9.03, 16.611, 28.949], [13.416, 16.611, 28.949], [10.858, 20.746, 28.949], [6.472, 20.746, 28.949], [3.304, 6.962, 30.562], [7.69, 6.962, 30.562], [5.132, 11.097, 30.562], [9.518, 11.097, 30.562], [6.959, 15.232, 30.562], [11.345, 15.232, 30.562], [8.787, 19.367, 30.562], [13.173, 19.367, 30.562]]}, "work_of_adhesion_is_capped": "The calculated work to part is larger than the metal's own work of cohesion, so the work of adhesion is the latter. The work to part is the interface's, and a margin of under about 0.1 J/m² doesn't settle which would break first.", "run_times": ["search of a film's placings with PET-MAD (208 atoms): 200 s on 16 vCPUs (AMD EPYC).", "r²SCAN+rVV10 relaxation of a slab (208 atoms): 530 s on 60 vCPUs (AMD EPYC).", "r²SCAN+rVV10 relaxation of a slab, 4 runs (48 to 160 atoms): 56 to 482 s each on 16 vCPUs (AMD EPYC, Intel Xeon).", "r²SCAN+rVV10 levels of a slab (208 atoms): 89 s on 60 vCPUs (AMD EPYC)."]}